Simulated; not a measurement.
{"formula": "Ba2NiRhGa6", "space_group": "R-3m", "property": "Bader charges", "method": {"name": "r²SCAN, with Bader's analysis of the density", "program": "our DFT code", "known_error": "In our tests on over 100 crystals, our DFT code's and VASP's mean charges of an element differed by 0.01 e in the median, and by about 0.3 e at most, in perchlorates, where our DFT code's match a calculation with all the electrons."}, "notes": ["A Bader charge is not an oxidation state: in a salt it's usually smaller, and in an alloy it also counts how the atoms share the space.", "Our own script averages the atoms' charges, and gives any maximum of the density on a bond between two like atoms of a non-metal or metalloid to those atoms.", "Electrons between the atoms, as in an electride, count as an atom's unless the density has a maximum there."], "values": {"mean_charges_e": {"Ba": 1.18, "Ni": -0.59, "Rh": -1.03, "Ga": -0.12}, "mean_basin_volumes_Å3": {"Ba": 26.9, "Ni": 17.4, "Rh": 21.8, "Ga": 20.2}}, "structure": {"cell": {"a": 6.581, "c": 17.149}, "sites": [["Ba", "6c", 0, 0, 0.2874], ["Ni", "3a", 0, 0, 0], ["Rh", "3b", 0, 0, 0.5], ["Ga", "18h", 0.1364, 0.8636, 0.1087]], "relaxed_in": "r²SCAN", "starting_structure": "a calculated one from the Alexandria database"}, "ground_state": {"method": "r²SCAN", "program": "our DFT code", "energy_above_hull_meV_per_atom": 50, "magnetic_order": "none"}, "run_times": {"this_property": ["Our DFT code, r²SCAN single point with Bader charges (10 atoms, 432 k-points): 37 s on 4 vCPUs (AMD EPYC)."]}}